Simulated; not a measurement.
{"formula": "La2TiO5", "space_group": "Pnma", "property": "Seebeck coefficient against doping and temperature", "of": {"carriers": "electrons"}, "method": {"name": "Boltzmann equation at a constant relaxation time, on HSE06's bands with spin–orbit coupling, as our own script fitted them to its levels and r²SCAN's", "program": "The DFT code and BoltzTraP2 26.3.1", "known_error": "In our only tests with gaps over 1 eV in r²SCAN, on three oxides and TiCoSb, whose gaps reach 2.2 eV, it fell short of all 14 measured coefficients, typically by a third. Our checks add no k-points between the lines that a note describes, so a value can occasionally be off by several times what they show, above all where many bands cross near an edge, as in a supercell."}, "notes": ["Each mass is that of one parabolic band with as many electrons and the same conductivity or Seebeck coefficient.", "While one sign of carrier conducts, the coefficient depends on how the relaxation time changes with energy, and not on its length. The second set of values has scattering in proportion to the density of states, which in doped crystals missed measurements by more, nearly always falling short, and sometimes had the wrong sign.", "Doping only moves the Fermi level in the static crystal's bands, which is crude at 10²¹ per cm³. Phonon drag and polarons are left out, and whether the crystal can be so doped or so heated isn't calculated.", "The remaining notes are on the crystal's structure and ground state.", "In a wide-gap oxide of Ti, V, Nb, Ta, Mo or W, the gap in r²SCAN is typically 0 to 15% below the measured edge of absorption, by our tests."], "caution": "Some of these results are doubtful; see the notes after them.", "values": {"net_doping_per_cm3": [1e+18, 1e+19, 1e+20, 1e+21], "seebeck_coefficient_microvolt_per_K": {"300 K": [-658, -460, -264, -83], "600 K": [-727, -528, -330, -139], "900 K": [-775, -577, -379, -188]}, "seebeck_coefficient_with_scattering_by_density_of_states_microvolt_per_K": {"300 K": [-626, -429, -237, -69], "600 K": [-696, -498, -300, -104], "900 K": [-735, -536, -338, -141]}, "seebeck_coefficient_by_axis_microvolt_per_K": {"a": {"300 K": [null, null, null, null], "600 K": [null, null, null, null], "900 K": [null, null, null, null]}, "b": {"300 K": [-667, -469, -273, -92], "600 K": [-738, -540, -342, -151], "900 K": [-791, -593, -395, -205]}, "c": {"300 K": [-648, -450, -253, null], "600 K": [-705, -506, -308, null], "900 K": [-738, -539, -341, -142]}}, "conductivity_over_relaxation_time_1e18_per_ohm_m_s": {"300 K": [0.011, 0.11, 1.1, 10], "600 K": [0.0094, 0.094, 0.93, 8.2], "900 K": [0.0074, 0.074, 0.73, 6.5]}, "conductivity_over_relaxation_time_by_axis_1e18_per_ohm_m_s": {"a": {"300 K": [null, null, null, null], "600 K": [null, null, null, null], "900 K": [null, null, null, null]}, "b": {"300 K": [0.02, 0.2, 2.0, 20], "600 K": [0.018, 0.18, 1.8, 17], "900 K": [0.015, 0.15, 1.5, 14]}, "c": {"300 K": [0.013, 0.13, 1.3, 10], "600 K": [0.0099, 0.099, 0.97, null], "900 K": [0.0068, 0.068, 0.66, 5.4]}}, "fermi_level_above_the_conduction_band_bottom_eV": {"300 K": [-0.13, -0.08, -0.01, 0.09], "600 K": [-0.33, -0.21, -0.08, 0.06], "900 K": [-0.54, -0.36, -0.18, 0.02]}, "conductivity_mass_in_electron_masses": {"300 K": [2.5, 2.5, 2.5, 2.8], "600 K": [3.0, 3.0, 3.0, 3.4], "900 K": [3.8, 3.8, 3.9, 4.4]}, "seebeck_mass_in_electron_masses": {"300 K": [3.6, 3.6, 3.5, 2.9], "600 K": [3.0, 3.0, 3.0, 2.7], "900 K": [3.0, 3.0, 2.9, 2.9]}, "highest_power_factor_over_relaxation_time_1e10_W_per_m_K2_s": {"300 K": 9.9, "600 K": 17, "900 K": 23}, "doping_at_that_power_factor_per_cm3": {"300 K": 3e+20, "600 K": 6e+20, "900 K": 1e+21}, "seebeck_coefficient_at_that_power_factor_microvolt_per_K": {"300 K": -167, "600 K": -179, "900 K": -188}, "gap_of_these_bands_eV": 5.12}, "structure": {"cell": {"a": 11.038, "b": 3.929, "c": 11.431}, "sites": [["La", "4c", 0.096, 0.25, 0.2157], ["La", "4c", 0.1364, 0.25, 0.5608], ["Ti", "4c", 0.1935, 0.25, 0.8722], ["O", "4c", 0.0385, 0.25, 0.8299], ["O", "4c", 0.2264, 0.25, 0.0337], ["O", "4c", 0.2618, 0.25, 0.3758], ["O", "4c", 0.2811, 0.25, 0.7298], ["O", "4c", 0.4915, 0.25, 0.102]], "relaxed_in": "r²SCAN", "starting_structure": "a measured one from the Crystallography Open Database"}, "ground_state": {"method": "r²SCAN", "program": "dft", "energy_above_hull_meV_per_atom": 0, "magnetic_order": "none"}, "notes_on_the_results": {"notes": ["The bands are r²SCAN's, corrected by a fit to HSE06's own levels at 38 k-points. Near the edges the fit misses a point that is left out of it by about 6 meV, on average.", "The bands have a gap of 5.12 eV, against a gap of 3.84 eV in r²SCAN with spin–orbit coupling. HSE06 places f bands only roughly, so these results would be unreliable if the narrow f bands of La lay near a band edge, which this calculation doesn't tell.", "Within 0.3 eV of their bottom, the conduction bands have minima at Γ (one valley), at the zone-boundary point k = (0.5, 0, 0) (one valley, 0.02 eV higher), at the zone-boundary point k = (0, 0, 0.5) (one valley, 0.17 eV higher), at the zone-boundary point k = (0.5, 0, 0.5) (one valley, 0.18 eV higher) and further off at other points. Here k is in the reciprocal axes of the conventional cell. Valleys with a barrier of under 15 meV between them count as one. Where two bands cross, the interpolation can make the crossing look like a valley.", "The sums count the calculated bands' states within 1.2 eV of the band edges, with BoltzTraP2's limit on the Fermi function's argument (fd._FD_XMAX) set to 60. For the second set, our script finds the mean squared velocity at each energy in bins of 0.005 meV, on up to eight randomly shifted k-meshes.", "BoltzTraP2 interpolated the bands from 210 k-points that symmetry leaves distinct, and misses further points near the edges by about 2 meV. The crystal's lattice planes lie up to 11.4 Å apart, so each k-point near a band edge was put on a line of 12 across the zone, at right angles to those planes. As a check, the sums were repeated with lines of half as many, and with a Fourier series that is smoother from one line to the next, each time with other random shifts. That changes the given tables of Seebeck coefficients and conductivities by 5% or less, with a coefficient's size taken as at least 86 μV/K and at most 500. Any that it changes by over 5%, or doesn't give, is null, as is an axis's coefficient wherever its conductivity is. So is any mass or power factor that rests on one, or itself changes by over 10%, or whose best doping isn't settled. The values along an axis are null wherever it conducts under 2% as well as the best, since the fit's errors of a few meV can exceed the bands' own dispersion along it.", "The values without an axis are for grains of all orientations side by side. It can conduct under 5% as well along a as it does at best, so the coefficient there is of little use.", "The highest power factor is sought among the dopings of 10¹⁷ to 10²¹ per cm³ that give the coefficient the carriers' own sign, and leave the Fermi level within 0.5 eV of the gap. At 900 K it is still rising at one of those limits."]}, "run_times": {"this_property": ["r²SCAN+SOC single point with band energies, 7 runs (32 atoms, 20 k-points): from 32 s (bands at 8 k-points) to 5.5 min (bands at 48 k-points) on 16 vCPUs, summing to 17 min.", "Gaussian-process model of a hybrid's correction to the bands, 3 runs: 2 s each on 4 vCPUs (AMD EPYC), summing to 6 s.", "HSE06+SOC single point with band energies, 5 runs (32 atoms, 12 k-points, bands at 6 k-points, light settings): 3.9 to 4.4 min each on 32 vCPUs (AMD EPYC), summing to 21 min.", "BoltzTraP2, band interpolation and Boltzmann transport, 3 runs (32 atoms, 40 bands): from 27 s (108 irreducible k-points) to 31 s (210 irreducible k-points) on 4 vCPUs (AMD EPYC), summing to 87 s.", "BoltzTraP2, band interpolation and search for valleys (32 atoms, 40 bands, 72 irreducible k-points): 3 s on 4 vCPUs (AMD EPYC).", "Together these used 16 vCPU-hours."]}}